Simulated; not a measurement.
{"material": "amorphous Ga₆₄In₃₆ oxide", "family": "amorphous oxide semiconductors", "design": {"base": "In", "second": "Ga", "second_percent": 64, "third": null, "third_percent": 0, "fourth": null, "fourth_percent": 0}, "nominal_atomic_percent": {"Ga": 25.6, "In": 14.4, "O": 60.0}, "method": "One cell of this glass, which learned potentials quenched from the melt and DFT then relaxed. One cell's values scatter about the glass's. Springs kept the hot anions from pairing. So fast a quench leaves more disorder than a real glass has, and the composition may really crystallise or unmix. VASP then calculated the cells in r²SCAN+rVV10 at one k-point, without spin. A cell counts as relaxed if no force is over 0.15 eV/Å. A learned potential proposes how the ions follow a strain or a field, and directions in which it slides are pinned. That can leave one cell's modulus a fifth too high. The moduli are Voigt's averages, an upper bound. Neighbours are counted within 1.32 times the cation's usual distance to its three nearest anions, and their means are over the cations. The mean bond length averages each kind of bond's median. The formation energy is from the elements' crystals and molecules, whose runs had their own cutoff and k-meshes, with no correction. The electrons' responses are plain r²SCAN's. ε∞ is from our DFT code, by perturbation theory on a 3×3×3 mesh, with the cells as VASP had relaxed them. The ions' part of κ is VASP's, with Born charges from a finite field at one k-point. The spectrum is VASP's, of independent electrons on a 3×3×3 mesh, with the empty bands raised by HSE06's shift. Tauc's line is fitted where α is 30,000 to 200,000 per cm, and no gap is given where it ends well below the cells' lowest transitions. The index is at 633 nm, from our DFT code's ε∞, with that spectrum's dispersion.", "check_against_measurements": {"summary": "Against measurements on dense films and bulk glasses of oxides and oxynitrides, this method's mean error, and its root-mean-square error in a change, were: density 1% low and 5% (45 cases); Young's modulus 18% low and 21% (29 cases); index 1% high and 3% (34 cases); dielectric constant κ 3% low and 37% (76 cases); Tauc gap 13% low and 23% (31 cases, and 1 with no value). Over amorphous materials of all sorts, they were 1% high and 2% for 50 bond lengths, and 1% high and 13% for 53 coordination numbers. No formation energy or thermal conductivity was compared. Those cases had ε∞ from VASP's finite field at one k-point, so the index and κ with our DFT code's ε∞ haven't been compared with measurements.", "properties": {"density": {"bar": "met", "least_change_taken_as_resolved": "12%"}, "Young's modulus": {"bar": "missed, with an error in a change of 21% (23% among films), against a bar of 11% and 64% for predicting no change", "least_change_taken_as_resolved": "26%"}, "refractive index": {"bar": "missed, with an error in a change of 4.1% among films, against a bar of 3.5% and 19% for predicting no change", "least_change_taken_as_resolved": "7%"}, "dielectric constant κ": {"bar": "missed, with an error in a change of 37% (45% among films), against a bar of 15% and 90% for predicting no change", "least_change_taken_as_resolved": "57%"}, "mean bond length": {"bar": "missed, with an error in a change of 2.7% among films, against a bar of 2% and 22% for predicting no change", "least_change_taken_as_resolved": "4%"}, "mean coordination number": {"bar": "missed, with an error in a change of 13% (15% among films), against a bar of 10% and 69% for predicting no change", "least_change_taken_as_resolved": "17%"}}}, "atoms_in_the_cell": {"Ga": 25, "In": 15, "O": 60}, "density_g_per_cm3": 5.937, "youngs_modulus_gpa": 113.61, "mean_coordination": 5.0, "mean_bond_length_angstrom": 2.003, "formation_energy_ev_per_atom": -1.925, "static_dielectric_constant": 13.501, "refractive_index": 2.028, "bulk_modulus_gpa": 109.567, "shear_modulus_gpa": 42.801, "electronic_dielectric_constant": 3.948, "hse06_gap_between_levels_at_gamma_ev": 2.93, "failures": [], "structure_from_the_learned_potential": {"cubic_cell_side_angstrom": 10.759, "positions_angstrom": {"Ga": [[3.79, 7.288, 9.562], [7.441, 8.546, 1.881], [8.356, 6.764, 10.136], [10.277, 7.974, 3.907], [4.816, 3.123, 0.207], [6.173, 2.465, 2.935], [10.357, 10.351, 1.706], [7.006, 9.126, 9.162], [4.753, 9.56, 0.575], [8.664, 1.055, 8.482], [1.272, 10.413, 6.113], [7.742, 3.74, 9.764], [2.693, 6.758, 4.416], [4.012, 10.528, 7.864], [4.628, 9.541, 3.602], [6.502, 0.213, 6.414], [2.641, 2.451, 9.461], [3.197, 1.225, 1.923], [5.048, 4.466, 4.902], [10.706, 5.702, 1.511], [5.455, 2.76, 7.745], [0.731, 7.016, 9.464], [6.245, 5.5, 1.466], [10.476, 3.678, 8.049], [7.384, 8.369, 5.127]], "In": [[10.562, 2.558, 0.176], [7.019, 5.896, 7.265], [9.7, 8.997, 7.266], [8.209, 5.442, 3.76], [1.542, 10.237, 9.664], [4.516, 8.123, 6.725], [10.64, 5.973, 6.161], [8.47, 0.232, 4.067], [3.424, 1.581, 5.086], [7.28, 0.769, 0.6], [2.799, 4.404, 2.089], [8.266, 3.175, 6.064], [0.354, 2.564, 3.82], [3.083, 5.205, 7.581], [2.226, 8.251, 1.609]], "O": [[7.897, 7.433, 8.419], [9.609, 2.137, 7.332], [0.166, 3.85, 1.757], [6.864, 3.974, 8.084], [3.712, 5.278, 3.881], [5.784, 9.521, 2.127], [4.963, 2.755, 4.251], [5.762, 9.61, 7.693], [5.951, 10.361, 10.213], [8.107, 9.839, 6.086], [4.604, 4.798, 0.991], [7.311, 5.342, 10.677], [8.633, 9.946, 1.206], [6.868, 4.706, 5.333], [10.118, 6.451, 10.613], [7.321, 1.508, 5.231], [3.071, 0.744, 9.08], [0.566, 0.588, 0.486], [8.609, 10.003, 8.79], [9.621, 3.838, 4.518], [3.096, 10.324, 0.954], [3.383, 8.896, 8.696], [2.343, 6.097, 9.364], [9.125, 4.872, 7.091], [3.368, 8.17, 3.433], [6.839, 6.846, 2.554], [3.037, 6.808, 6.2], [6.532, 2.661, 10.571], [3.113, 10.006, 6.249], [7.237, 8.073, 0.037], [1.174, 8.446, 10.522], [0.927, 2.723, 9.171], [10.215, 0.826, 3.139], [0.024, 7.311, 7.817], [9.54, 4.05, 9.658], [2.849, 2.695, 0.547], [2.347, 2.596, 3.119], [4.878, 6.504, 8.272], [8.954, 7.072, 5.209], [5.779, 9.652, 5.014], [6.917, 1.382, 7.895], [1.387, 1.42, 5.46], [6.881, 4.164, 2.621], [8.817, 1.64, 10.221], [0.525, 10.329, 7.833], [4.122, 7.813, 0.505], [4.719, 1.249, 6.785], [4.225, 3.315, 9.102], [8.305, 8.937, 3.569], [9.578, 6.548, 2.635], [0.857, 6.638, 4.44], [0.001, 9.261, 5.36], [4.399, 3.96, 6.57], [0.416, 8.904, 2.506], [6.185, 7.188, 5.849], [3.572, 0.261, 3.502], [7.486, 1.311, 2.56], [1.74, 6.144, 1.69], [1.113, 4.531, 7.093], [4.968, 1.83, 1.61]]}}, "structure_relaxed_by_dft": {"cubic_cell_side_angstrom": 10.737, "positions_angstrom": {"Ga": [[3.802, 7.238, 9.565], [7.432, 8.533, 1.875], [8.336, 6.748, 10.102], [10.237, 7.97, 3.896], [4.803, 3.122, 0.211], [6.183, 2.454, 2.928], [10.342, 10.331, 1.7], [6.982, 9.1, 9.131], [4.745, 9.538, 0.567], [8.67, 1.04, 8.466], [1.278, 10.376, 6.09], [7.728, 3.731, 9.738], [2.674, 6.737, 4.405], [4.015, 10.497, 7.856], [4.616, 9.534, 3.603], [6.491, 0.214, 6.393], [2.631, 2.447, 9.445], [3.177, 1.221, 1.924], [5.039, 4.47, 4.876], [10.673, 5.707, 1.512], [5.444, 2.747, 7.733], [0.743, 6.991, 9.437], [6.206, 5.523, 1.457], [10.462, 3.668, 8.039], [7.358, 8.355, 5.111]], "In": [[10.53, 2.56, 0.202], [6.99, 5.897, 7.242], [9.679, 8.959, 7.254], [8.177, 5.441, 3.752], [1.537, 10.22, 9.648], [4.467, 8.093, 6.721], [10.613, 5.932, 6.134], [8.47, 0.241, 4.066], [3.42, 1.62, 5.075], [7.256, 0.757, 0.592], [2.774, 4.399, 2.077], [8.241, 3.175, 6.065], [0.353, 2.575, 3.835], [3.084, 5.157, 7.581], [2.229, 8.238, 1.607]], "O": [[7.895, 7.425, 8.379], [9.602, 2.125, 7.303], [0.175, 3.855, 1.779], [6.85, 3.971, 8.055], [3.698, 5.266, 3.853], [5.784, 9.535, 2.122], [4.961, 2.752, 4.231], [5.752, 9.574, 7.666], [5.922, 10.354, 10.164], [8.1, 9.828, 6.081], [4.571, 4.803, 0.978], [7.285, 5.33, 10.655], [8.621, 9.916, 1.183], [6.855, 4.707, 5.324], [10.097, 6.448, 10.589], [7.303, 1.525, 5.202], [3.075, 0.743, 9.068], [0.583, 0.602, 0.494], [8.601, 9.967, 8.789], [9.608, 3.866, 4.528], [3.08, 10.292, 0.953], [3.392, 8.856, 8.706], [2.348, 6.046, 9.361], [9.107, 4.862, 7.106], [3.359, 8.159, 3.44], [6.798, 6.855, 2.573], [3.01, 6.755, 6.198], [6.503, 2.636, 10.513], [3.118, 9.935, 6.241], [7.192, 8.048, 0.029], [1.179, 8.424, 10.498], [0.912, 2.698, 9.165], [10.222, 0.83, 3.144], [0.049, 7.281, 7.778], [9.53, 4.05, 9.66], [2.837, 2.689, 0.556], [2.34, 2.604, 3.129], [4.886, 6.467, 8.252], [8.914, 7.054, 5.217], [5.806, 9.668, 4.983], [6.919, 1.385, 7.869], [1.391, 1.419, 5.462], [6.86, 4.17, 2.602], [8.803, 1.634, 10.209], [0.524, 10.301, 7.818], [4.14, 7.772, 0.534], [4.706, 1.237, 6.768], [4.2, 3.341, 9.072], [8.31, 8.927, 3.562], [9.525, 6.559, 2.62], [0.836, 6.614, 4.417], [10.724, 9.245, 5.34], [4.378, 3.926, 6.534], [0.424, 8.886, 2.501], [6.134, 7.18, 5.823], [3.547, 0.269, 3.514], [7.527, 1.33, 2.537], [1.732, 6.146, 1.688], [1.125, 4.497, 7.066], [4.964, 1.81, 1.606]]}}, "run_times": ["r²SCAN response to a field in our DFT code, 4 runs (100 atoms): 25 to 39 s each on one H100."]}